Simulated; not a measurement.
{"material": "amorphous Hf₄₅Mg₃₉Zr₁₆ oxynitride with 7% N", "family": "amorphous high-κ oxides", "design": {"base": "Hf", "second": "Mg", "second_percent": 39, "third": "Zr", "third_percent": 16, "fourth": null, "fourth_percent": 0, "nitrogen": 7}, "nominal_atomic_percent": {"Hf": 17.61, "Mg": 15.26, "N": 4.26, "O": 56.61, "Zr": 6.26}, "method": "One cell of this glass, which learned potentials quenched from the melt and DFT then relaxed. One cell's values scatter about the glass's. Springs kept the hot anions from pairing. So fast a quench leaves more disorder than a real glass has, and the composition may really crystallise or unmix. VASP then calculated the cells in r²SCAN+rVV10 at one k-point, without spin. A learned potential proposes how the ions follow a strain or a field, and directions in which it slides are pinned. That can leave one cell's modulus a fifth too high. The moduli are Voigt's averages, an upper bound. Neighbours are counted within 1.32 times the cation's usual distance to its three nearest anions, and their means are over the cations. The mean bond length averages each kind of bond's median. The formation energy is from the elements' crystals and molecules, with no correction. The electrons' responses are plain r²SCAN's. The spectrum is of independent electrons on a finer mesh, with the empty bands raised by HSE06's shift. Tauc's line is fitted where α is 30,000 to 200,000 per cm, and no gap is given where it ends well below the cells' lowest transitions. The index is at 633 nm, from ε∞ in a finite field, with that spectrum's dispersion.", "check_against_measurements": {"summary": "Against measurements on dense films and bulk glasses of oxides and oxynitrides, this method's mean error, and its root-mean-square error in a change, were: density 1% low and 5% (45 cases); Young's modulus 18% low and 21% (29 cases); index 1% high and 3% (34 cases); dielectric constant κ 3% low and 37% (76 cases); Tauc gap 13% low and 23% (31 cases, and 1 with no value). Over amorphous materials of all sorts, they were 1% high and 2% for 50 bond lengths, and 1% high and 13% for 53 coordination numbers. No formation energy or thermal conductivity was compared.", "properties": {"density": {"bar": "met", "least_change_taken_as_resolved": "12%"}, "Young's modulus": {"bar": "missed, with an error in a change of 21% (23% among films), against a bar of 11% and 64% for predicting no change", "least_change_taken_as_resolved": "26%"}, "refractive index": {"bar": "missed, with an error in a change of 4.1% among films, against a bar of 3.5% and 19% for predicting no change", "least_change_taken_as_resolved": "7%"}, "dielectric constant κ": {"bar": "missed, with an error in a change of 37% (45% among films), against a bar of 15% and 90% for predicting no change", "least_change_taken_as_resolved": "57%"}, "Tauc gap": {"bar": "missed, with an error in a change of 23%, against a bar of 9% and 39% for predicting no change", "least_change_taken_as_resolved": "26%"}, "mean bond length": {"bar": "missed, with an error in a change of 2.7% among films, against a bar of 2% and 22% for predicting no change", "least_change_taken_as_resolved": "4%"}, "mean coordination number": {"bar": "missed, with an error in a change of 13% (15% among films), against a bar of 10% and 69% for predicting no change", "least_change_taken_as_resolved": "17%"}}}, "atoms_in_the_cell": {"Hf": 18, "Mg": 15, "N": 4, "O": 57, "Zr": 6}, "density_g_per_cm3": 6.839, "youngs_modulus_gpa": 121.869, "mean_coordination": 5.59, "mean_bond_length_angstrom": 2.077, "formation_energy_ev_per_atom": -3.314, "static_dielectric_constant": 18.392, "refractive_index": 2.012, "tauc_gap_ev": 4.815, "bulk_modulus_gpa": 129.35, "shear_modulus_gpa": 45.373, "electronic_dielectric_constant": 3.92, "hse06_gap_between_levels_at_gamma_ev": 4.947, "failures": [], "structure_from_the_learned_potential": {"cubic_cell_side_angstrom": 10.77, "positions_angstrom": {"Hf": [[9.531, 4.232, 4.27], [6.76, 5.395, 5.808], [6.055, 0.424, 4.607], [1.299, 9.334, 6.489], [8.408, 8.105, 7.374], [7.734, 10.702, 9.254], [8.233, 1.993, 6.14], [10.701, 9.293, 9.502], [4.651, 3.114, 5.464], [10.322, 1.736, 8.772], [2.581, 10.714, 1.086], [7.728, 5.857, 2.168], [5.958, 2.689, 8.36], [9.651, 7.763, 4.598], [9.171, 2.433, 1.568], [2.759, 0.998, 8.091], [8.401, 9.937, 1.723], [0.133, 4.858, 0.442]], "Mg": [[0.526, 6.529, 8.021], [5.148, 9.236, 7.198], [2.523, 0.723, 4.104], [3.837, 6.683, 6.4], [3.198, 2.743, 0.157], [4.662, 5.719, 3.432], [6.311, 8.112, 4.128], [8.505, 7.378, 10.506], [0.995, 2.642, 6.025], [6.075, 4.01, 0.753], [10.062, 0.582, 4.249], [3.221, 8.451, 9.149], [3.489, 8.733, 4.066], [2.726, 5.93, 0.132], [1.591, 5.988, 4.986]], "N": [[8.413, 5.969, 4.072], [5.232, 4.508, 7.104], [6.062, 1.867, 6.315], [10.52, 3.918, 2.36]], "O": [[8.135, 1.806, 8.303], [2.116, 9.68, 2.911], [9.283, 9.821, 8.031], [6.514, 4.114, 9.617], [2.905, 2.799, 6.483], [5.722, 5.693, 1.746], [4.616, 7.782, 2.859], [1.078, 6.646, 0.981], [10.62, 9.648, 5.232], [4.549, 7.474, 7.976], [10.051, 3.022, 10.513], [3.853, 7.507, 10.727], [5.342, 6.714, 5.131], [7.706, 3.807, 1.853], [8.897, 2.372, 4.108], [0.586, 7.069, 3.657], [8.299, 4.035, 6.052], [9.671, 7.466, 8.984], [7.296, 7.957, 2.246], [9.722, 0.294, 10.071], [2.379, 0.15, 6.05], [1.417, 9.335, 0.243], [7.786, 1.181, 0.657], [2.463, 1.668, 2.108], [4.377, 1.51, 4.174], [6.631, 6.933, 10.369], [9.653, 8.923, 2.968], [6.622, 10.707, 2.692], [9.17, 5.914, 0.782], [3.902, 5.018, 9.641], [7.055, 9.566, 0.13], [4.448, 10.031, 0.987], [5.148, 9.531, 5.14], [7.248, 6.422, 7.562], [7.993, 0.278, 5.144], [6.873, 9.324, 8.041], [1.168, 5.24, 9.41], [2.961, 4.774, 3.915], [0.986, 1.868, 4.221], [7.849, 8.245, 5.449], [1.398, 8.291, 8.347], [1.268, 2.728, 8.337], [10.153, 1.8, 6.713], [0.895, 0.075, 8.292], [10.281, 7.271, 6.449], [4.941, 2.499, 0.981], [2.512, 1.037, 10.213], [9.704, 8.752, 0.528], [0.504, 4.35, 5.117], [5.96, 0.941, 9.507], [2.106, 4.154, 0.988], [3.763, 10.098, 8.252], [5.818, 4.268, 4.34], [2.519, 7.972, 5.559], [3.984, 2.546, 8.824], [9.739, 0.615, 2.27], [2.196, 5.684, 6.893]], "Zr": [[5.64, 5.947, 8.892], [5.825, 0.779, 0.821], [2.719, 4.236, 8.167], [1.67, 3.42, 2.981], [0.6, 8.278, 1.977], [5.444, 8.013, 1.01]]}}, "structure_relaxed_by_dft": {"cubic_cell_side_angstrom": 10.734, "positions_angstrom": {"Hf": [[9.517, 4.178, 4.236], [6.925, 5.585, 5.656], [5.989, 0.499, 4.596], [1.281, 9.267, 6.481], [8.385, 8.04, 7.391], [7.711, 10.666, 9.217], [8.182, 2.004, 6.109], [10.678, 9.251, 9.484], [4.605, 3.271, 5.401], [10.297, 1.725, 8.718], [2.542, 10.72, 1.076], [7.672, 5.806, 2.133], [5.917, 2.677, 8.304], [9.642, 7.735, 4.586], [9.137, 2.398, 1.533], [2.739, 1.004, 8.016], [8.354, 9.904, 1.722], [0.154, 4.823, 0.463]], "Mg": [[0.56, 6.475, 8.021], [5.121, 9.187, 7.155], [2.511, 0.732, 4.098], [3.861, 6.553, 6.386], [3.175, 2.773, 0.147], [4.672, 5.744, 3.42], [6.242, 8.187, 4.078], [8.501, 7.325, 10.483], [0.995, 2.682, 6.036], [5.995, 4.015, 0.691], [10.021, 0.582, 4.261], [3.23, 8.436, 9.103], [3.453, 8.719, 4.079], [2.72, 5.914, 0.142], [1.596, 6.006, 5.013]], "N": [[8.424, 5.919, 4.02], [5.012, 4.552, 7.119], [6.035, 1.95, 6.272], [10.493, 3.861, 2.35]], "O": [[8.108, 1.782, 8.26], [2.095, 9.663, 2.907], [9.267, 9.757, 8.014], [6.529, 4.098, 9.533], [2.914, 2.718, 6.462], [5.665, 5.69, 1.713], [4.576, 7.796, 2.835], [1.081, 6.638, 0.993], [10.554, 9.602, 5.229], [4.525, 7.442, 7.938], [10.026, 3.013, 10.465], [3.856, 7.467, 10.653], [5.327, 6.74, 5.092], [7.652, 3.771, 1.78], [8.811, 2.338, 4.061], [0.574, 7.027, 3.656], [8.289, 4.053, 6.013], [9.655, 7.414, 8.961], [7.257, 7.918, 2.249], [9.692, 0.294, 10.03], [2.391, 0.084, 6.001], [1.409, 9.31, 0.25], [7.77, 1.12, 0.658], [2.427, 1.679, 2.132], [4.342, 1.592, 4.15], [6.635, 6.892, 10.351], [9.6, 8.89, 2.974], [6.567, 10.65, 2.696], [9.165, 5.888, 0.811], [3.928, 4.914, 9.728], [7.004, 9.526, 0.125], [4.397, 10.01, 0.943], [5.112, 9.551, 5.125], [7.246, 6.339, 7.574], [7.93, 0.249, 5.154], [6.852, 9.272, 8.001], [1.223, 5.217, 9.43], [3.085, 4.683, 4.053], [0.96, 1.857, 4.244], [7.758, 7.967, 5.456], [1.409, 8.25, 8.338], [1.252, 2.747, 8.266], [10.115, 1.802, 6.658], [0.887, 0.057, 8.232], [10.287, 7.259, 6.44], [4.905, 2.483, 0.968], [2.413, 1.077, 10.172], [9.657, 8.722, 0.531], [0.561, 4.339, 5.019], [5.945, 0.943, 9.467], [2.115, 4.172, 1.072], [3.769, 10.086, 8.228], [5.918, 4.358, 4.328], [2.508, 7.897, 5.553], [3.969, 2.497, 8.811], [9.72, 0.597, 2.271], [2.151, 5.644, 6.899]], "Zr": [[5.61, 5.914, 8.864], [5.787, 0.77, 0.802], [2.787, 4.214, 8.144], [1.684, 3.41, 3.033], [0.592, 8.27, 1.965], [5.428, 7.999, 0.986]]}}, "run_times": ["melt and quench on the learned potential PET-MAD-S 1.6, 6 runs (97 to 100 atoms): 3,234 to 8,465 s each on 4 vCPUs (AMD EPYC, Intel Xeon).", "r²SCAN+rVV10 relaxation in VASP, 6 runs (97 to 100 atoms): 258 to 618 s each on 16 vCPUs (AMD EPYC, Intel Xeon).", "r²SCAN response to a field in VASP, 4 runs (97 to 100 atoms): 712 to 1,078 s each on 16 vCPUs (AMD EPYC, Intel Xeon).", "r²SCAN+rVV10 force constants in VASP, 4 runs (97 to 100 atoms): 459 to 1,037 s each on 16 vCPUs (AMD EPYC).", "r²SCAN+rVV10 elastic constants in VASP, 6 runs (97 to 100 atoms): 691 to 2,166 s each on 16 vCPUs (AMD EPYC, Intel Xeon).", "HSE06 levels in VASP, 4 runs (97 to 100 atoms): 142 to 445 s each on 16 vCPUs (AMD EPYC, Intel Xeon).", "r²SCAN optical spectrum in VASP, 4 runs (97 to 100 atoms): 429 to 649 s each on 16 vCPUs (AMD EPYC, Intel Xeon)."]}